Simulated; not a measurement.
{"title": "On AlN(0001), with three F for every four top Al atoms, one Al atom takes 1 C₂H₅ in exchange for the surface's halide", "sort": "ligand exchange", "process": "A model of a step in thermal atomic layer etching. Materials and reagents are varied systematically, so this pair needn't be a known or workable etch.", "surface": "AlN(0001), with three F for every four top Al atoms. The reacting atom is one of the top Al atoms, chosen for its bonds to F. It starts with 3 N and 3 F as neighbours, of which no F is terminal.", "notation": "Each energy is that of its equation's right side less the left, so it's negative where energy is released. What isn't in square brackets is a gas.", "series": [{"series": "On fluorides and fluorinated surfaces, a metal atom takes 1 C₂H₅ in exchange for the surface's halide", "what_changes": "the surface", "here": "AlN(0001), with three F for every four top Al atoms"}, {"series": "On AlN(0001), with three F for every four top Al atoms, one Al atom takes 1 of an anionic ligand in exchange for the surface's halide", "what_changes": "the ligand", "here": "C₂H₅"}, {"series": "On AlN(0001), with three F for every four top Al atoms, one Al atom takes one C₂H₅ after another", "what_changes": "their number", "here": 1}], "method": {"slab": "The slab was cut from the bulk crystal, with 4 bilayers, and H on three in four of the back's N atoms, which fills its bands. The lowest 2 bilayers and those H are held. A search with a learned potential then led to a lower form of its top, which DFT confirmed and relaxed. For this record DFT relaxed all but the 76 held atoms of the slab's 152 (Al₆₄N₆₄H₁₂F₁₂), in a periodic cell of 12.42 by 12.42 Å at 120° (1.33 nm²) that is 30 Å high.", "dft": "Plane-wave PAW DFT in our DFT code, with a cutoff of 570 eV (around which the plane waves fade out), a 2×2 mesh of k-points shifted from Γ by 0.5 and 0.5 of a step, Gaussian smearing of 0.02 eV and a dipole correction. Each gas is one molecule in a box, at the same cutoff. Structures were converged on r²SCAN+rVV10's own forces, to 0.03 eV/Å unless a doubt says otherwise, by our optimiser, in which a learned potential only chooses the next point. Each energy is then a single point with a search for lower electronic states, magnetic ones included. The values in HSE06-D3(BJ), rev-vdW-DF2, RPBE and ωB97M-V are such single points on r²SCAN+rVV10's structures, and not those methods' own minima or saddles. RPBE has no dispersion term, so can put a state that dispersion binds, as it does a large adsorbed molecule, far too high.", "search": "Each changed surface was searched with the potential PET-MAD-S 1.6, learned from r²SCAN without spin, with D3(BJ) added, in 192 relaxations from random starts, short hot dynamics, ligands placed anew and hops of anions. Only forms in which every ligand is whole and bonded to the reacting atom, and no other metal atom has moved by over 1.6 Å, were counted. More starts were then made from these states' forms and their relatives' (with other ligands, or more or fewer, on this slab or a like one), and most were first relaxed and ranked with a second learned potential. Such a start led DFT to the given form of [the surface with 1 C₂H₅ on its Al atom and 1 F fewer]. This record's counts and times leave out that ranking, and the starts that weren't kept. Molecules' shapes and spins were searched with the learned potential OrbMol-v2. DFT relaxed the lowest one or few of each, and its own lowest is given. A lower form may exist."}, "known_errors": ["This sort missed our check against the temperatures at which chlorosilanes and TiCl₄ begin to etch fluoride powders, which tests only an order. Over 17 cases, the energy of an atom's whole removal from one flat face in r²SCAN+rVV10 put 28 of 38 like pairs (74%) in the measured order, where the mark was 75% and chance gives 50%. Those cases rest on seven slabs, and no other ligand or sort of surface was tested.", "A search with twice the effort and another seed led DFT to a form of one of the changed surfaces over 0.1 eV lower in 11 of 46 repeated cases (by up to 1.33 eV). Those repeats were made without any deeper search. On halides, slabs with 1.5 to 2.1 times the atoms changed 12 cases' energies by 0.076 eV on average (2.1% of their mean size), and by at most 0.22. VASP, on the same structures and where it found the same total moments, changed 26 cases' energies by 0.035 eV on average (1.3% of their mean size), and by at most 0.18. A finer k-mesh changed 24 cases' energies by 0.007 eV on average (0.2% of their mean size), and by at most 0.08.", "With two or more ligands on the atom, one search alone can miss a far lower form. ", "Molecules and crystals passed our check of the changes between like cases, against measured or tabulated enthalpies, which include the vibrations that these energies lack. r²SCAN+rVV10's mean errors, with their shares of the enthalpies' mean size, were 0.17 eV (5%) for 19 sublimations of halides, 0.10 eV (9%) for 13 gaseous dimers and adducts, 0.31 eV (33%) for 9 gas reactions that each exchange two to four F for Cl (half of it from InF₃ alone) and 0.33 eV (35%) for 4 reactions that form gaseous acetylacetonates. In the first two groups its values mostly lie above the enthalpies. On r²SCAN+rVV10's structures the four shares were 4, 8, 50 and 52% in HSE06-D3(BJ); 11, 10, 39 and 46% in rev-vdW-DF2; 43, 42, 41 and 53% in RPBE; 4, 5, 35 and 24% in ωB97M-V.", "Energies are electronic ones, extrapolated to no smearing, with no zero-point, thermal or entropy terms and no spin–orbit coupling. They hold for this slab and coverage, and the slab's size wasn't varied for this case.", "These are differences between minima. No barrier was calculated, nor any decomposition of the ligands, and each gas is the one written molecule, though some would condense or form larger ones."], "doubts": ["Some of these results are doubtful; see the notes after them."], "values": [{"quantity": "energy to take up the last ligand from its acid", "definition": "[the starting surface] + C₂H₆ → [the surface with 1 C₂H₅ on its Al atom and 1 F fewer] + HF", "eV": {"r²SCAN+rVV10": 1.69, "HSE06-D3(BJ)": 1.39, "rev-vdW-DF2": 1.75, "RPBE": 2.12, "ωB97M-V": 1.72}, "agreement": "The 4 methods with dispersion agree on the sign, and span 0.36 eV, or 21% of r²SCAN+rVV10's value. RPBE, without dispersion, has the same sign as r²SCAN+rVV10."}, {"quantity": "energy to take up the last ligand from another reagent", "definition": "[the starting surface] + Zn(C₂H₅)₂ → [the surface with 1 C₂H₅ on its Al atom and 1 F fewer] + ZnF(C₂H₅)", "eV": {"r²SCAN+rVV10": 0.37, "HSE06-D3(BJ)": 0.17, "rev-vdW-DF2": 0.48, "RPBE": 0.84, "ωB97M-V": 0.45}, "agreement": "The 4 methods with dispersion agree on the sign, and span 0.31 eV, or 84% of r²SCAN+rVV10's value. RPBE, without dispersion, has the same sign as r²SCAN+rVV10."}], "notes": ["With 1 C₂H₅, 6 of the surface's own F have gone to new sites, and that state's energy includes this, on which the methods can differ much."], "states": {"about": "All of these are r²SCAN+rVV10's, unless a key names another method. An atom's number is its place in the cell, and a bonded neighbour is any atom within about 1.3 times the sum of the covalent radii. A slab's gap and edges are those of the whole thin slab at its k-points, surface states and underside included, so they aren't the material's own. Those points omit Γ, so they can overstate even the slab's gap, and serve only to compare states. The dipole is the whole cell's, and is positive where its positive end is on top. Numbers differ from state to state. Positions are those of the reacting atom, its ligands and their bonded neighbours, or of the atoms around a vacancy, with the vacuum along +z.", "each": [{"state": "the starting surface", "formula": "Al₆₄N₆₄H₁₂F₁₂", "bonded_neighbours_Å": {"Al123": "N107 1.96, N109 1.96, N102 1.96, F149 2.02, F147 2.03, F141 2.03"}, "bonds_that_tie_it_to_the_surface_Å": {"Al123": [1.96, 1.96, 1.96, 2.02, 2.03, 2.03]}, "bader_charges_e": {"Al123": 2.57}, "gap_eV": {"r²SCAN+rVV10": 3.6, "HSE06-D3(BJ)": 4.09}, "band_edges_from_the_vacuum_eV": {"r²SCAN+rVV10": {"highest_filled": -8.65, "lowest_empty": -5.05}, "HSE06-D3(BJ)": {"highest_filled": -9.32, "lowest_empty": -5.23}}, "dipole_e_Å": -3.21, "positions_Å": "N102 6.21 7.08 14.36; N107 3.17 7.21 14.36; N109 4.58 4.52 14.36; Al123 4.66 6.27 15.23; F141 3.05 5.74 16.34; F147 5.00 7.93 16.34; F149 5.92 5.15 16.34"}, {"state": "the surface with 1 C₂H₅ on its Al atom and 1 F fewer", "formula": "Al₆₄C₂H₁₇N₆₄F₁₁", "other_starts_relaxed_by_dft_lie_higher_by_eV": [0.08, 0.09, 0.13, 0.19], "bonded_neighbours_Å": {"Al123": "N102 1.93, N109 1.94, N107 1.95, C152 1.99"}, "bonds_that_tie_it_to_the_surface_Å": {"Al123": [1.93, 1.94, 1.95]}, "ligands'_bonds_to_metal_atoms_Å": ["C₂H₅: C152–Al123 1.99, C153–Al113 2.34"], "rise_from_its_starting_place_Å": -0.02, "bader_charges_e": {"Al123": 2.45, "C152": -0.68, "sum over the ligands": -0.73}, "gap_eV": {"r²SCAN+rVV10": 2.44, "HSE06-D3(BJ)": 2.89}, "band_edges_from_the_vacuum_eV": {"r²SCAN+rVV10": {"highest_filled": -7.96, "lowest_empty": -5.52}, "HSE06-D3(BJ)": {"highest_filled": -8.59, "lowest_empty": -5.7}}, "dipole_e_Å": -3.55, "positions_Å": "N102 6.17 7.11 14.47; N107 3.10 7.26 14.55; N109 4.67 4.45 14.42; Al113 3.12 3.62 15.03; Al123 4.62 6.23 15.20; C152 4.28 5.68 17.08; C153 3.52 4.34 17.22; H154 5.24 5.56 17.60; H155 3.72 6.43 17.64; H156 2.46 4.38 16.87; H157 4.10 3.46 16.87; H158 3.34 4.03 18.25"}, {"state": "C₂H₆", "formula": "C₂H₆", "bonded_neighbours_Å": {"H1": "C2 1.09"}, "bader_charges_e": {"H1": -0.02, "C2": 0.06}}, {"state": "HF", "formula": "HF", "bonded_neighbours_Å": {"H1": "F2 0.92"}, "bader_charges_e": {"H1": 0.72, "F2": -0.72}}, {"state": "Zn(C₂H₅)₂", "formula": "ZnC₄H₁₀", "bonded_neighbours_Å": {"Zn1": "C2 1.93, C9 1.93"}, "bader_charges_e": {"Zn1": 0.78, "C9": -0.31}}, {"state": "ZnF(C₂H₅)", "formula": "ZnC₂H₅F", "bonded_neighbours_Å": {"Zn1": "F2 1.74, C3 1.90"}, "bader_charges_e": {"Zn1": 0.99, "F2": -0.72, "C3": -0.27}}]}, "notes_on_the_results": {"doubts": ["The slab is undoped, so the field of the crystal's spontaneous polarisation isn't screened by carriers. Its lowest empty level lies at its back, which narrows its gap and can take an adsorbate's electron."]}, "run_times": ["r²SCAN+rVV10 relaxation in our DFT code, with the learned potential PET-MAD choosing the steps, 6 runs (152 to 158 atoms): 116 to 229 s each on 16 vCPUs (AMD EPYC, AMD EPYC 9755).", "r²SCAN+rVV10 single point in our DFT code, with a search for lower electronic states, 6 runs (152 to 158 atoms): 167 to 358 s each on 16 vCPUs (AMD EPYC, AMD EPYC 9755, Intel Xeon 6975P-C).", "search for low forms with the learned potential PET-MAD and D3(BJ), 2 runs (152 to 158 atoms): 3,342 to 3,574 s each on 16 vCPUs (AMD EPYC, Intel Xeon).", "rev-vdW-DF2 single point in our DFT code, with a search for lower electronic states, 2 runs (152 to 158 atoms): 258 to 305 s each on 16 vCPUs (AMD EPYC 9755, Intel Xeon).", "RPBE single point in our DFT code, with a search for lower electronic states, 2 runs (152 to 158 atoms): 114 to 216 s each on 16 vCPUs (AMD EPYC, AMD EPYC 9755).", "HSE06-D3(BJ) single point in our DFT code, with a search for lower electronic states (152 atoms): 786 s on 16 vCPUs (AMD EPYC).", "ωB97M-V single point in our DFT code, with a search for lower electronic states (152 atoms): 5,184 s on 16 vCPUs (Intel Xeon).", "HSE06-D3(BJ) single point in our DFT code, with a search for lower electronic states (158 atoms): 44 s on one H100.", "ωB97M-V single point in our DFT code, with a search for lower electronic states (158 atoms): 75 s on one H100.", "search for a molecule's low forms with the learned potential OrbMol-v2, 4 runs (2 to 15 atoms): 11 to 43 s each on 8 vCPUs (AMD EPYC, Intel Xeon).", "r²SCAN+rVV10 relaxation of a molecule in our DFT code, with the learned potential OrbMol-v2 choosing the steps, 4 runs (2 to 15 atoms): 12 to 21 s each on 16 vCPUs (AMD EPYC).", "r²SCAN+rVV10 single point of a molecule in our DFT code, with a search for lower electronic states, 4 runs (2 to 15 atoms): 32 to 51 s each on 8 vCPUs (AMD EPYC).", "rev-vdW-DF2 single point of a molecule in our DFT code, with a search for lower electronic states, 4 runs (2 to 15 atoms): 18 to 36 s each on 8 vCPUs (AMD EPYC).", "RPBE single point of a molecule in our DFT code, with a search for lower electronic states, 4 runs (2 to 15 atoms): 9 to 18 s each on 8 vCPUs (AMD EPYC).", "HSE06-D3(BJ) single point of a molecule in our DFT code, with a search for lower electronic states, 2 runs (2 to 8 atoms): 19 to 24 s each on 8 vCPUs (AMD EPYC).", "ωB97M-V single point of a molecule in our DFT code, with a search for lower electronic states, 2 runs (2 to 8 atoms): 65 to 66 s each on 8 vCPUs (AMD EPYC).", "HSE06-D3(BJ) single point of a molecule in our DFT code, with a search for lower electronic states, 2 runs (9 to 15 atoms): 10 to 13 s each on one H200.", "ωB97M-V single point of a molecule in our DFT code, with a search for lower electronic states, 2 runs (9 to 15 atoms): 15 to 20 s each on one H200."]}